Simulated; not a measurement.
{"material": "anatase TiO₂ with 1 Be for Ti and 1 W for Ti in 8 formula units, in the lowest arrangement found, stress-free", "wanted": "its permittivity, soft modes and gap, as a capacitor's dielectric", "series": ["anatase TiO₂ with 1 Be for Ti in 8 formula units, made neutral, in the lowest arrangement found, stress-free: what makes it neutral changes", "anatase TiO₂ with 1 M for Ti and 1 W for Ti in 8 formula units, in the lowest arrangement found, stress-free: M changes", "anatase TiO₂ with n times 1 Be for Ti and 1 W for Ti, in the lowest arrangement found, stress-free: the share changes"], "method": "Plane-wave PAW DFT in VASP 6.6.1 (a patched build, r10), at 0 K and without spin, in a neutral periodic cell, Ti₆BeWO₁₆. It has a cutoff of 600 eV, mostly the GW potentials, a correction for Pulay stress, and 8 k-points, moved a quarter of a step off Γ. The learned potential PET-MAD relaxed all 3 distinct arrangements of the added and missing atoms. It then searched for distortions from 40 shaken starts, and PBEsol relaxed its lowest 3 minima and went on from the lowest. As the cell repeats, its added Be and W atoms form endless sheets of sites under 4 Å apart. Each functional relaxed the atoms and the lattice itself, and went on downhill wherever a vibration at Γ was unstable, alone or with a strain, whose stiffness was taken from the learned potential. So only distortions with this cell's period were tried. Force constants are by central differences: along all 69 directions in PBEsol, and along the soft and polar ones (14 in r²SCAN+rVV10 and 16 in the LDA) in the others, with PBEsol's between the rest. Optical permittivities and Born charges are by perturbation theory, which VASP doesn't have for meta-GGAs. So each permittivity that is labelled r²SCAN+rVV10 has that functional's structure and forces, but PBEsol's optical part and Born charges on that structure. For fields of 1 MV/cm, the atoms are relaxed at fixed strain under the field's forces on their zero-field Born charges, with the symmetry that the field leaves. Gaps are on a finer mesh through Γ. A hybrid's is for the r²SCAN+rVV10 structure, as PBEsol's gap there plus the hybrid's change from it on a coarse mesh. The dielectric-dependent hybrid is PBE0 with its share of exact exchange set to 1 over PBEsol's mean optical permittivity there.", "definitions": "Permittivities are relative and at fixed strain, for one domain with classical ions at 0 K, and have no part from moving walls, hopping defects or carriers. a, b and c are the conventional axes of the ideal anatase structure, as this cell deforms them. Where it shears them, values along a, b and c are along the three perpendicular directions that lie nearest to them. A mean is a third of the trace. A numerical range is for every force constant being 0.1 eV/Å² stiffer or softer, and a permittivity is given as over a value where a direction that carries a dipole is too flat to resolve. The permittivity between two fields is the change in electric displacement over the change in field, each applied to the relaxed cell. An axis's soft mode is the lowest transverse vibration that gives at least a tenth of the ions' permittivity along it, or else the one that gives most. Where several give about a tenth, a slight change in the forces can change which that is. A negative frequency is an imaginary one. A polar distortion is one that allows a polarisation which the ions on their ideal sites wouldn't, and may be only a dopant's off-centring. Shifts are from the nearest ideal sites, less the anions' mean shift. Their polarisation has no part from the electrons, and includes that of the atoms that move around a dopant or vacancy, which isn't ferroelectricity. Space groups hold within 0.012 Å, and coordinations are Hoppe's effective ones. A cell's framework is the bonds of the cations on Ti's sites, up to 1.3 times each one's mean length. The cell counts as its phase while it keeps most of the ideal framework's bonds, gains few others, and keeps roughly its shape, so it may be tilted, distorted, or rebuilt around a dopant.", "known_errors": ["Against measurements, where the first method is judged by marks that were set beforehand. In these checks alone, a cell with any polar distortion counts as having a 1/ε of 0, since none of the measured crystals is ferroelectric.", "1/ε of rutile, anatase, SnO₂ and GeO₂ at room temperature, in r²SCAN+rVV10, PBEsol and the LDA: 7 values are off by a mean 27%, 31% and 21%, or with signs −23%, −31% and −19% (mark 20%). That misses.", "1/ε of rutile, titanates and BaZrO₃ under 50 K, in r²SCAN+rVV10, PBEsol and the LDA: 6 values are off by a mean 32%, 49% and 31%, or with signs −27%, −49% and −2.7% (mark 20%). That misses.", "1/ε between undoped oxides or their axes, in r²SCAN+rVV10, PBEsol and the LDA: 20 changes are off by 23%, 24% and 26% of their mean size (mark 50%); the sign is right in 20, 20 and 20 of 20 (mark 80%). That passes. Scored again afterwards, with each polar cell's own permittivity: 20 changes are off by 24%, 26% and 26% of their mean size; the sign is right in 20, 19 and 20 of 20.", "1/ε with doping or alloying, in rutile, perovskites and MgO, where Al in rutile has only a sign, in r²SCAN+rVV10, PBEsol and the LDA: 7 changes are off by 132%, 122% and 136% of their mean size (mark 50%); the sign is right in 8, 5 and 7 of 10 (mark 80%). That misses. Scored again afterwards, with each polar cell's own permittivity: 7 changes are off by 62%, 72% and 63% of their mean size; the sign is right in 8, 6 and 7 of 10.", "SrTiO₃'s permittivity between ±1 MV/cm at room temperature, from a fit that is probably extrapolated, and which of two directions in rutile a field lowers more, in r²SCAN+rVV10, PBEsol and the LDA: 1 value is off by 39%, 54% and 17%, or with signs 39%, 54% and 17% (mark 30%); the sign is right in 1, 1 and 1 of 1 (mark 100%). That misses.", "Undoped oxides' soft modes at room temperature, in r²SCAN+rVV10, PBEsol and the LDA: 11 values are off by a mean 17%, 27% and 15%, or with signs −14%, −27% and −9% (mark 15%). That misses.", "Undoped oxides' lattice constants at room temperature, in r²SCAN+rVV10, PBEsol and the LDA: 12 values are off by a mean 0.2%, 0.3% and 1.2%, or with signs −0.2%, −0.3% and −1.2% (mark 0.5%). That passes.", "Undoped oxides' optical permittivity, which for the first method is PBEsol's on its structure, in r²SCAN+rVV10, PBEsol and the LDA: 7 values are off by a mean 15%, 16% and 15%, or with signs 15%, 16% and 15% (mark 10%). That misses.", "Undoped oxides' gaps, mostly optical ones, in HSE06, the dielectric-dependent hybrid, r²SCAN+rVV10, PBEsol and the LDA: 18 values are off by a mean 8%, 6%, 29%, 42% and 40%, or with signs −2.6%, 3.0%, −29%, −42% and −40% (mark 10%); 11 changes are off by 38%, 20%, 38%, 48% and 43% of their mean size (mark 50%); the sign is right in 10, 11, 10, 9 and 10 of 11 (mark 80%). That passes.", "A ferroelectric cell's permittivity is that of one frozen domain. So a dopant or strain that makes it more polar can lower it here, and yet raise it at room temperature, by bringing the Curie point nearer. No such permittivity has a check against measurements.", "A finer k-mesh moved a soft mode's force constant by up to 0.1 eV/Å² in rutile, anatase and SrTiO₃, which is about 3% of a permittivity of 100, and 30% of one of 1,000. Equivalent axes can differ by as much. Four cases were repeated whole on finer meshes, which moved their gaps by under 1%.", "In the first 63 repeats in Quantum ESPRESSO, with other potentials, PBEsol's 1/ε differed by a median 3%. Soft crystals differed more: KTaO₃'s permittivity was about 330 here and 2,500 there, and BaO's 109 and 75.", "A doped cell is one arrangement, and not an average over them. So the arrangement, and the cell's shape, can decide the sign of a change, and of a trend with the share.", "The learned potential slightly favours polar forms. Of the first 135 cells that were searched again from another seed, two ended lower, by 1 and 4 meV per formula unit. "], "doubts": ["Some of these results are doubtful; see the notes after them."], "static_permittivity_along_a_b_c": {"r²SCAN+rVV10": [43.7, 41.0, 23.2], "PBEsol": [47.2, 45.9, 24.3], "LDA": [39.7, 39.9, 23.3]}, "mean_static_permittivity": {"r²SCAN+rVV10": 36.0, "PBEsol": 39.1, "LDA": 34.3}, "principal_static_permittivities": {"r²SCAN+rVV10": [22.6, 41.5, 44.0], "PBEsol": [23.8, 45.9, 47.7], "LDA": [22.9, 39.6, 40.4]}, "optical_permittivity_along_a_b_c": {"PBEsol on the r²SCAN+rVV10 structure": [6.16, 6.26, 5.78], "PBEsol": [6.15, 6.27, 5.79], "LDA": [6.23, 6.36, 5.83]}, "along a (the most polarisable axis in PBEsol)": {"static_permittivity's_numerical_range": {"r²SCAN+rVV10": [43.1, 44.5], "PBEsol": [46.4, 48.1], "LDA": [39.1, 40.2]}, "permittivity_between_fields_of_±1_MV_per_cm": {"r²SCAN+rVV10": 43.5, "PBEsol": 46.7, "LDA": 39.4}, "polarisation_gained_in_each_field_uC_per_cm2": {"r²SCAN+rVV10": [3.78, 3.75], "PBEsol": [4.06, 4.04], "LDA": [3.39, 3.41]}, "energy_stored_in_each_field_J_per_cm3": {"r²SCAN+rVV10": [1.88, 1.87], "PBEsol": [2.01, 2.0], "LDA": [1.69, 1.7]}}, "soft_mode_along_a_b_c_per_cm": {"r²SCAN+rVV10": [223, 231, 345], "PBEsol": [214, 221, 333], "LDA": [224, 230, 391]}, "its_share_of_the_ions'_permittivity": {"r²SCAN+rVV10": [0.15, 0.14, 0.28], "PBEsol": [0.14, 0.14, 0.27], "LDA": [0.13, 0.12, 0.3]}, "the_cell's_lowest_and_highest_optical_vibration_per_cm": {"PBEsol": [62, 908]}, "gap_eV": {"r²SCAN+rVV10": 2.57, "PBEsol": 2.17, "LDA": 2.15, "HSE06": 3.7, "dielectric-dependent hybrid": 3.67}, "dielectric-dependent_hybrid's_share_of_exact_exchange": 0.165, "space_group": {"r²SCAN+rVV10": "P1, with a polar distortion", "PBEsol": "P1, with a polar distortion", "LDA": "P1, with a polar distortion"}, "a_b_c_A": {"r²SCAN+rVV10": [3.769, 3.793, 9.507], "PBEsol": [3.764, 3.785, 9.565], "LDA": [3.729, 3.748, 9.484]}, "angles_deg": {"r²SCAN+rVV10": [90.2, 90.2, 89.8], "PBEsol": [90.4, 90.2, 89.8], "LDA": [90.3, 90.1, 89.8]}, "volume_per_formula_unit_A3": {"r²SCAN+rVV10": 33.97, "PBEsol": 34.07, "LDA": 33.14}, "mean_polar_shift_of_Ti_along_a_b_c_A": {"r²SCAN+rVV10": [0.007, -0.026, -0.031], "PBEsol": [0.007, -0.021, -0.031], "LDA": [0.004, -0.016, -0.029]}, "polarisation_of_the_ions'_shifts_by_formal_charges_uC_per_cm2": {"r²SCAN+rVV10": 12.9, "PBEsol": 12.6, "LDA": 11.9}, "what_explains_them_in_r²SCAN+rVV10": {"by_element": {"Ti": {"mean_bond_A": 1.94, "shortest_bond_A": 1.795, "coordination": 5.8, "largest_shift_A": 0.12, "mean_PBEsol_born_charge_along_a_b_c_e": [6.37, 6.56, 5.41]}, "Be": {"mean_bond_A": 1.574, "shortest_bond_A": 1.551, "coordination": 3.0, "largest_shift_A": 0.87, "mean_PBEsol_born_charge_along_a_b_c_e": [2.7, 2.25, 2.37]}, "W": {"mean_bond_A": 1.901, "shortest_bond_A": 1.819, "coordination": 5.7, "largest_shift_A": 0.07, "mean_PBEsol_born_charge_along_a_b_c_e": [5.99, 6.04, 7.36]}, "O": {"largest_shift_A": 0.23, "mean_PBEsol_born_charge_along_a_b_c_e": [-2.93, -2.98, -2.63]}}, "framework's_bonds": {"ideal": 48, "lost": 3, "new": 0}, "valence_edge": {"over_the_mean_potential_at_the_oxygen_cores_eV": 122.43, "elements'_shares": {"O": 0.96}}, "conduction_edge": {"over_the_mean_potential_at_the_oxygen_cores_eV": 125.0, "elements'_shares": {"Ti": 0.97}}}, "changes": {"from": "anatase TiO₂, stress-free", "1000 over the mean static permittivity": {"r²SCAN+rVV10": 6.8, "PBEsol": 6.3, "LDA": 6.8, "methods_agree_on_the_sign": "yes"}, "the permittivity between fields of ±1 MV/cm along the most polarisable axis": {"r²SCAN+rVV10": -13.8, "PBEsol": -15.9, "LDA": -13.7, "methods_agree_on_the_sign": "yes"}, "the gap, in eV": {"r²SCAN+rVV10": 0.02, "PBEsol": 0.03, "LDA": 0.04, "HSE06": 0.01, "dielectric-dependent hybrid": 0.17, "methods_agree_on_the_sign": "too close to tell"}}, "r²SCAN+rVV10_structure": {"cell_A": [[3.777, 3.801, -0.014], [3.761, -3.785, 0.0], [0.018, 0.017, -9.507]], "fractional_positions": {"Ti": "0.9866 0.5034 0.5012; 0.4959 0.9995 0.4999; 0.2340 0.2585 0.2570; 0.2279 0.7627 0.7485; 0.7565 0.2336 0.7506; 0.7505 0.7699 0.2467", "Be": "0.1322 0.9736 0.0427", "W": "0.5063 0.4946 0.9960", "O": "0.9754 0.4849 0.2897; 0.9831 0.5092 0.7064; 0.0030 0.0103 0.7702; 0.5144 0.0181 0.2905; 0.2608 0.2407 0.0424; 0.2351 0.2447 0.4581; 0.5008 0.9920 0.7069; 0.0280 0.9745 0.2002; 0.2503 0.7440 0.5377; 0.2440 0.7515 0.9588; 0.4801 0.4949 0.7950; 0.7333 0.2601 0.5413; 0.7313 0.7417 0.0409; 0.7527 0.7609 0.4550; 0.7425 0.2610 0.9571; 0.4752 0.5157 0.2072"}}, "notes_on_the_results": {"doubts": ["In r²SCAN+rVV10, PBEsol and the LDA the cell is polar, so its permittivity may be a frozen ferroelectric's, and far from that at room temperature."]}, "run_times": ["a search with the learned potential PET-MAD (24 atoms): 134 s on 16 vCPUs (AMD EPYC).", "PBEsol relaxation in VASP, 4 runs (24 atoms): 146 to 253 s each on 16 vCPUs (AMD EPYC).", "PBEsol forces on displaced atoms in VASP, 6 runs (24 atoms): 785 to 1,427 s each on 16 vCPUs (AMD EPYC, Intel Xeon).", "r²SCAN+rVV10 relaxation in VASP (24 atoms): 898 s on 16 vCPUs (AMD EPYC).", "PBEsol permittivity and Born charges by perturbation theory in VASP, 2 runs (24 atoms): 589 to 1,427 s each on 16 vCPUs (AMD EPYC).", "r²SCAN+rVV10 forces on displaced atoms in VASP, 3 runs (24 atoms): 951 to 1,360 s each on 16 vCPUs (AMD EPYC).", "r²SCAN+rVV10 relaxation under constant forces in VASP, 2 runs (24 atoms): 519 to 862 s each on 16 vCPUs (AMD EPYC).", "r²SCAN+rVV10 levels on a fine mesh in VASP (24 atoms): 579 s on 16 vCPUs (AMD EPYC).", "PBEsol relaxation under constant forces in VASP, 2 runs (24 atoms): 206 to 211 s each on 16 vCPUs (AMD EPYC).", "PBEsol levels on a fine mesh in VASP, 2 runs (24 atoms): 280 to 370 s each on 16 vCPUs (AMD EPYC).", "LDA relaxation in VASP (24 atoms): 219 s on 16 vCPUs (AMD EPYC).", "LDA forces on displaced atoms in VASP, 3 runs (24 atoms): 148 to 616 s each on 16 vCPUs (AMD EPYC, Intel Xeon).", "LDA permittivity and Born charges by perturbation theory in VASP (24 atoms): 300 s on 16 vCPUs (Intel Xeon).", "LDA relaxation under constant forces in VASP, 2 runs (24 atoms): 131 to 155 s each on 16 vCPUs (AMD EPYC).", "LDA levels on a fine mesh in VASP (24 atoms): 367 s on 16 vCPUs (AMD EPYC).", "HSE06 single point in VASP (24 atoms): 949 s on 32 vCPUs (AMD EPYC).", "dielectric-dependent hybrid single point in VASP (24 atoms): 606 s on 32 vCPUs (AMD EPYC)."]}